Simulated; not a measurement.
{"property": "adsorption energy", "adsorbate": "O3", "adsorbate_name": "ozone", "adsorbate_formula": "O3", "surface": "bare rutile SnO₂(110)", "series": ["Adsorption of oxidants on bare rutile SnO₂(110), changing the oxidant", "Adsorption of O3 on bare oxides, changing the oxide", "Adsorption of O3 on the bare (110) faces of rutile oxides, changing the metal", "Adsorption of O3 on rutile SnO₂(110), changing how the surface is ended"], "definition": "The energy of the slab with one adsorbate, less those of the relaxed clean slab and the free adsorbate, so that a negative one means binding. It has no zero-point, thermal or spin–orbit term.", "method": "Plane-wave PAW DFT, with a dipole correction and Gaussian smearing of 0.01 eV, extrapolated to none. r²SCAN+rVV10 relaxed the slabs at a cutoff of 570 eV with the Γ point. rev-vdW-DF2, RPBE-D3, HSE06-D3 and ωB97M-V are self-consistent single points on those structures, at 510 eV (570 for ωB97M-V). D3 is the dftd3 library's, with zero damping for RPBE and Becke–Johnson damping for HSE06. The free adsorbate is in a box, at Γ. The DFT code's cutoffs are the middle of a smooth edge, and its single points have its search for lower electronic states. The slab's runs have no spin, and that with the adsorbate was tested for a magnetic state.", "slab": "The slab was cut from the bulk crystal, with 4 trilayers, of which the lowest 2 are held. Its back is bare and relaxed. Its cell has 96 O and 48 Sn, and one adsorbate on one side, which is 0.78 per nm².", "search": "The learned potential PET-MAD with D3 proposed poses from 80 starts and 24 further moves. DFT took a few steps in 7 trials, and went on to relax 2. The search was for the whole molecule, and didn't look for its reactions, whose products may lie much lower. Starts were put in contact, so a barrier may lie between the gas and a structure here.", "known_errors": "Against 25 measured energies of small molecules on bare MgO, TiO₂ and ZnO, r²SCAN+rVV10 passed our check. It missed them by 0.12 eV on average (20% of their mean), always binding too strongly, and changes between like cases by 0.08 eV (23%). The other methods' errors in the energies were 9% in rev-vdW-DF2, 17% in RPBE-D3, 24% in HSE06-D3 and 19% in ωB97M-V. In 76 adsorptions of molecules on silicon and, less often, its oxide and nitride, mostly weak ones, the mean differences from our values corrected to CCSD(T) were 8% (0.05 eV) for r²SCAN+rVV10, 10% for rev-vdW-DF2, 12% for ωB97M-V, 15% for RPBE-D3 and 17% for HSE06-D3. In 70 random cases, two searches that were at least as thorough as this one differed by over 0.05 eV in five (by up to 1.2 eV, or about 50%), and in a sixth only one of them found a minimum with the molecule whole. So a lower structure is missed in a few per cent or more. In 25 cases, 1.3 to 2 times the area moved the energy by 0.02 eV on average (1%), and 0.19 at most. In 27 cases on nine crystalline faces, a slab half as thick again moved it by 0.01 eV on average (1%) and 0.08 at most, but on rutile TiO₂(110) the thickness moved it by up to 0.3 eV (12%).", "notes": ["Binding on this face changes with the number of layers. On the bare slab, split water is bound about 0.1 eV (6%) more weakly than with five or six."], "adsorption_energy_eV": {"r²SCAN+rVV10": -1.22, "rev-vdW-DF2": -0.91, "RPBE-D3": -0.58, "HSE06-D3": -0.92, "ωB97M-V": -1.04}, "agreement": "The 5 functionals agree on the sign. They span 0.64 eV, or 52% of r²SCAN+rVV10's value.", "log10_of_the_desorption_rate_per_s": {"about": "Only an estimate, which takes the binding energy for the barrier. Its prefactor of 1e16 per second is assumed, and could be off by two or three powers of ten. Each 0.1 eV of error in the energy is about another, and r²SCAN+rVV10 mostly binds too strongly, so the true rate is probably higher, and may lie outside the range. A reaction may come first.", "150 °C": {"r²SCAN+rVV10": 1, "range_over_the_functionals": [1, 9]}, "300 °C": {"r²SCAN+rVV10": 5, "range_over_the_functionals": [5, 11]}}, "in_r²SCAN+rVV10": {"geometry": {"about": "A bond here is a distance within 0.4 Å of the sum of two covalent radii, or 0.3 Å with H.", "binding": "1 of its O is bonded to 1 Sn of the surface; 1 of its O is bonded to 1 O of the surface.", "bonds_to_the_surface": {"adsorbate O (which had bonds to 1 O) to surface Sn (which had bonds to 5 O)": {"ang": [2.07], "bond_index_ICOBI": [0.52]}, "adsorbate O (which had bonds to 1 O) to surface O (which had bonds to 2 Sn)": {"ang": [1.71], "bond_index_ICOBI": [0.61]}}, "height_of_its_lowest_O_over_the_outermost_O_ang": 0.65, "its_most_changed_bonds_free_and_adsorbed_ang": {"O–O": [[1.257, 1.445], [1.257, 1.268]]}, "largest_move_in_the_slab_but_for_H_ang": {"O": 0.24}, "shortest_distance_to_its_periodic_images_ang": 10.45}, "parts_of_the_energy_eV": {"straining_the_slab": 0.83, "straining_the_adsorbate": 0.56, "joining_the_two_in_those_shapes": -2.61}, "rVV10's_term_within_the_whole_eV": -0.24, "bader_charges_e": {"net_on_the_adsorbate's_atoms": -0.43, "at_its_closest_bonds_before_and_after": {"surface Sn (which had bonds to 5 O)": [2.53, 2.58], "adsorbate O (which had bonds to 1 O)": [-0.12, -0.56], "surface O (which had bonds to 2 Sn)": [-1.22, -0.88]}}, "dipole_of_the_free_adsorbate_debye": 0.65, "shift_of_the_vacuum_level_on_adsorption_eV": -0.01, "vibrations": {"about": "Harmonic and unscaled. The slab is fixed but for atoms bonded to the adsorbate (unless 6.5 or more times as heavy as their partner), so some modes are partly the slab's. The zero-point change is with all of it fixed. The adsorbed list has only modes with over 12% of their kinetic energy on the adsorbate. Modes against the surface are rough, and those under 100 cm⁻¹ aren't listed.", "free_per_cm": [1244, 1152, 749], "adsorbed_per_cm": [1092, 741, 616, 602, 475, 455, 396, 275, 244, 172, 124, 101], "change_of_zero_point_energy_on_adsorption_eV": 0.06}, "other_relaxed_structures": [{"binding": "2 of its O are each bonded to 1 Sn of the surface.", "closest_bonds": ["adsorbate O (which had bonds to 1 O) to surface Sn (which had bonds to 5 O), 2.40 Å", "adsorbate O (which had bonds to 1 O) to surface Sn (which had bonds to 5 O), 2.41 Å"], "energy_from_the_same_zero_eV": -0.99}], "structure": {"about": "In Å, from the slab's nearest atom, with z along the outward normal.", "cell_ang": [[11.709, 0.0, 0.0], [4.018, 10.997, 0.0], [0.0, 0.0, 30.0]], "adsorbate": ["O 0.59 -0.81 1.39", "O 0.66 -2.06 1.20", "O 1.94 -2.45 0.67"], "nearest_atoms_of_the_slab": ["O 0.00 0.00 0.00", "Sn 1.90 -2.71 -1.38", "O -0.19 -2.61 -1.40", "O 2.52 -0.71 -1.48", "O 3.96 -2.80 -1.29", "O 1.27 -4.68 -1.31", "Sn 1.36 0.97 -1.25", "Sn -1.39 -0.94 -1.26", "O -2.63 -1.81 0.01", "O 2.61 1.84 0.00", "O 3.82 -5.47 0.02", "Sn 4.53 -0.88 -1.56"]}}, "orbital_levels_from_the_vacuum_eV": {"about": "A thin slab's edges differ from a thick crystal's, and may be those of either face. An empty level within 1.2 eV of the vacuum is left out.", "r²SCAN+rVV10": {"clean_slab_over_the_whole_zone": {"highest_filled": -7.83, "lowest_empty": -6.4}, "free_adsorbate": {"highest_filled": -8.2, "lowest_empty": -6.0}, "with_the_adsorbate_on_the_mesh": {"highest_filled": -7.83, "lowest_empty": -6.37, "shares_of_those_on_the_adsorbate": [0.01, 0.02]}}, "HSE06": {"clean_slab_over_the_whole_zone": {"highest_filled": -8.64, "lowest_empty": -6.22}, "free_adsorbate": {"highest_filled": -9.38, "lowest_empty": -5.45}, "with_the_adsorbate_on_the_mesh": {"highest_filled": -8.65, "lowest_empty": -6.2, "shares_of_those_on_the_adsorbate": [0.01, 0.01]}}}, "runs_below": "They are those on the slab with its adsorbate, and any that ran out of memory. The references' had like inputs, and are left out with their warnings. The first steps were stopped after six on purpose, which the DFT code can call a failure.", "run_times": ["search for poses with the learned potential PET-MAD-S 1.6.0 and D3 (147 atoms): 834 s on 16 vCPUs (Intel Xeon).", "r²SCAN+rVV10 first steps from several poses in the DFT code, 2 runs (147 atoms): 396 to 497 s each on 8 vCPUs (AMD EPYC).", "r²SCAN+rVV10 relaxation, 2 runs (147 atoms): 170 to 342 s each on 8 vCPUs (AMD EPYC, Intel Xeon).", "r²SCAN+rVV10 forces at displaced structures, for vibrations, in the DFT code (147 atoms): 969 s on 8 vCPUs (AMD EPYC).", "r²SCAN+rVV10 single point, 2 runs (147 atoms): 456 to 776 s each on 8 vCPUs (AMD EPYC).", "rev-vdW-DF2 and RPBE single points (147 atoms): 72 s on 8 vCPUs (AMD EPYC).", "HSE06 single point (147 atoms): 16 s on one H200.", "ωB97M-V single point (147 atoms): 25 s on one H200."]}